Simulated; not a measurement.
{"formula": "Tl3YbS3", "space_group": "P2_1/m", "property": "electric field gradients and quadrupole couplings", "method": {"name": "r²SCAN+rVV10", "program": "dft", "known_error": "In our tests on 74 crystals, none a known magnet or with a U, 83 quadrupole couplings lay typically 10% from the measured ones, but small ones can be far off, and in four salts with nearly degenerate d orbitals Fe's Mössbauer splittings were mostly 1.6 to 3 times too large."}, "notes": ["The gradients are for atoms at rest. Vzz is the tensor's principal value of largest size. A coupling is the size of eQVzz/h, for the isotope's tabulated quadrupole moment Q (Stone, IAEA, INDC(NDS)-0833, 2021). A site's number counts its element's sites in the structure's order.", "Spin–orbit coupling is left out, which can move the gradients at and beside Tl and Yb. In our tests it moved some heavy elements' by next to nothing, and Bi's in Bi₂Se₃ by over half.", "We haven't compared a gradient at Tl1, Tl2 and Tl3 with measurement, so the known error doesn't cover it.", "The gradients are those of the magnetic state, whose order, uneven filling of the orbitals or slight distortion can give a site a gradient or an asymmetry that the structure's symmetry forbids. Where it makes a site's atoms differ, the largest is given. An NQR line leaves out the hyperfine field of that order, which would split it.", "The remaining notes are on the crystal's structure and ground state.", "r²SCAN binds trivalent Yb too weakly, by about 0.6 eV for each Yb atom beyond its usual error, and divalent YbCl₂ by 0.4, in our tests against measurement. It also puts Yb's filled 4f levels too high, which narrows the gap of a compound of divalent Yb or closes it.", "Beside the open 4f shell of trivalent Ce, Eu or Yb, the gap in r²SCAN+rVV10 usually opens at the 4f levels, and was 4 to 8 times too narrow in our tests on five oxides.", "r²SCAN+rVV10 can choose the wrong magnetic order, or give one to a crystal that really has none."], "caution": "Some of these results are doubtful; see the notes after them.", "values": {"sites": {"Tl1": {"Vzz_1e21_V_per_m2": -8.4, "asymmetry": 0.74}, "Tl2": {"Vzz_1e21_V_per_m2": -13.3, "asymmetry": 0.26}, "Tl3": {"Vzz_1e21_V_per_m2": -11.6, "asymmetry": 0.41}, "Yb": {"Vzz_1e21_V_per_m2": null}, "S1": {"Vzz_1e21_V_per_m2": 4.23, "asymmetry": 0.8, "Vzz_axis": "towards a neighbouring Tl", "isotope": "33S", "quadrupole_coupling_size_MHz": 7.1, "highest_NQR_line_MHz": 3.91}, "S2": {"Vzz_1e21_V_per_m2": -5.71, "asymmetry": 0.36, "Vzz_axis": "along c (towards a neighbouring Yb)", "isotope": "33S", "quadrupole_coupling_size_MHz": 9.58, "highest_NQR_line_MHz": 4.89}, "S3": {"Vzz_1e21_V_per_m2": 4.08, "asymmetry": 0.03, "Vzz_axis": "at 55° to its shortest bond (to Yb)", "isotope": "33S", "quadrupole_coupling_size_MHz": 6.85, "highest_NQR_line_MHz": 3.43}}}, "structure": {"cell": {"a": 8.409, "b": 3.998, "c": 11.589, "beta": 95.8}, "sites": [["Tl", "2e", 0.1097, 0.25, 0.3554], ["Tl", "2e", 0.1661, 0.25, 0.8591], ["Tl", "2e", 0.6618, 0.25, 0.8809], ["Yb", "2e", 0.6123, 0.25, 0.3831], ["S", "2e", 0.171, 0.25, 0.6063], ["S", "2e", 0.5867, 0.25, 0.1493], ["S", "2e", 0.6052, 0.25, 0.6161]], "relaxed_in": "r²SCAN+rVV10", "starting_structure": "a guess, made by putting other elements into another crystal's structure, and relaxing or resizing it with learned potentials"}, "ground_state": {"method": "r²SCAN+rVV10", "program": "dft", "energy_above_hull_meV_per_atom": 1, "magnetic_order": "antiferromagnetic"}, "notes_on_the_results": {"notes": ["In 10²¹ V/m², Vzz comes out as +3.66 (asymmetry 0.89) at Yb. That isn't given as a value, since the f shell may be partly filled, and this calculation can't be relied on for which of its orbitals are filled.", "By Löwdin's projections, S1's p orbital along the axis of Vzz holds 1.47 electrons, and the two across it 1.59 each on average; S2's p orbital along the axis of Vzz holds 1.65 electrons, and the two across it 1.49 each on average; S3's p orbital along the axis of Vzz holds 1.48 electrons, and the two across it 1.58 each on average. These counts move charge from anions to cations, so they compare only between sites with like neighbours, and to about 0.03 electron. In our tests an imbalance of under 0.2 electron followed the gradient poorly.", "Where the asymmetry is near 1, Vzz's sign and axis say little.", "The remaining notes are on the crystal's structure and ground state.", "The ground state's band edges weren't searched for again with spin–orbit coupling, so its gap with that may be too wide."]}, "run_times": {"this_property": ["r²SCAN+rVV10 single point with electric field gradients, 2 runs (28 atoms, spin-polarised): 2.1 min (72 k-points) and 4.7 min (144 k-points) on 16 vCPUs (AMD EPYC).", "r²SCAN+rVV10 single point (28 atoms, 120 k-points, spin-polarised): 8.9 min on 16 vCPUs (Intel Xeon).", "Together these used 4.2 vCPU-hours."]}}